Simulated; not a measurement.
{"formula": "Ag2Sn", "space_group": "C2/m", "property": "Bader charges", "method": {"name": "r²SCAN, with Bader's analysis of the density", "program": "our DFT code", "known_error": "In our tests on over 100 crystals, our DFT code's and VASP's mean charges of an element differed by 0.01 e in the median, and by about 0.3 e at most, in perchlorates, where our DFT code's match a calculation with all the electrons."}, "notes": ["A Bader charge is not an oxidation state: in a salt it's usually smaller, and in an alloy it also counts how the atoms share the space.", "Our own script averages the atoms' charges, and gives any maximum of the density on a bond between two like atoms of a non-metal or metalloid to those atoms.", "Electrons between the atoms, as in an electride, count as an atom's unless the density has a maximum there.", "The values leave out spin–orbit coupling.", "The remaining notes are on the crystal's structure and ground state.", "r²SCAN puts grey tin, the reference for Sn, about 0.1 eV per atom too far below white tin, the metal (against the real difference in Mehl et al., arXiv:2010.07168). So a metal's formation energy can be about 0.1 eV too high for each Sn atom, as our fit to measured intermetallics also finds, with a wide scatter. That changes its energy above the hull only where elemental Sn is a competing phase."], "structure": {"cell": {"a": 9.39, "b": 4.225, "c": 6.377, "beta": 109.58}, "sites": [["Ag", "2a", 0, 0, 0], ["Ag", "2c", 0, 0, 0.5], ["Ag", "4i", 0.3332, 0, 0.1642], ["Sn", "4i", 0.3366, 0, 0.69]], "relaxed_in": "r²SCAN", "starting_structure": "a calculated one from the Alexandria database"}, "values": {"mean_charges_e": {"Ag": -0.1, "Sn": 0.2}, "mean_basin_volumes_Å3": {"Ag": 18.9, "Sn": 21.9}}, "ground_state": {"method": "r²SCAN", "program": "our DFT code", "energy_above_hull_meV_per_atom": 87, "magnetic_order": "none"}, "run_times": {"this_property": ["Our DFT code, r²SCAN single point with Bader charges (6 atoms, 810 k-points): 55 s on 4 vCPUs (Intel Xeon)."]}}